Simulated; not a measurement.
{"formula": "ZrAl2", "space_group": "P6_3/mmc", "property": "relaxed structure and ground state", "method": {"name": "r²SCANh", "program": "dft", "in_general": "The crystal is relaxed with density functional theory in a plane-wave PAW code, using r²SCANh, a hybrid of r²SCAN with a tenth of exact exchange, with spin. DFT starts from a learned potential's guess (PET-MAD or PET-OMat) where that lies near the starting structure, and from the starting structure too where the guess goes far. A few collinear magnetic orders are tried wherever a moment survives, and the relaxation keeps the starting symmetry unless such an order lowers it. All this is at 0 K, for perfectly ordered crystals, without zero-point energy, spin–orbit coupling, a Hubbard U or long-range dispersion forces. Here r²SCAN relaxes each crystal first and searches its magnetic orders. r²SCANh then relaxes it again on a coarser k-mesh, and its energy is corrected to the usual mesh by the change that r²SCAN shows between the two. That leaves an error of about 2 meV per atom in an insulator, and up to 20 in a metal. Where both functionals give a crystal no moments and a gap of over 0.15 eV, and r²SCAN shows that the coarser mesh displaces its structure, that is corrected in the same way."}, "notes": ["r²SCANh began from r²SCAN's result, and ran on a coarser k-mesh. Its energy is corrected to the usual mesh by the change that r²SCAN shows between the two, which in a metal leaves it uncertain by 5 to 20 meV per atom."], "structure": {"cell": {"a": 5.278, "c": 8.717}, "sites": [["Zr", "4f", "1/3", "2/3", 0.066], ["Al", "2a", 0, 0, 0], ["Al", "6h", 0.829, 0.658, 0.25]], "relaxed_in": "r²SCANh", "starting_structure": "a calculated one from the Materials Project", "before_relaxation": {"space_group": "P6_3/mmc", "cell": {"a": 5.276, "c": 8.739}, "sites": [["Zr", "4f", "1/3", "2/3", 0.0651], ["Al", "2a", 0, 0, 0], ["Al", "6h", 0.8293, 0.6586, 0.25]]}}, "values": {"volume_Å3_per_atom": 17.53, "density_g_per_cm3": 4.59, "formation_energy_eV_per_atom": -0.635, "band_gap_eV": 0.0, "magnetic_order": "none"}, "notes_on_the_results": {"notes": ["Relaxed ZrAl₂: space group P6_3/mmc, 12 atoms in the primitive cell, 17.53 Å³ per atom, 4.59 g/cm³", "Neighbours: Zr has 12 Al (6 at 3.09, 3 at 3.10 and 3 at 3.13 Å) and 4 Zr (1 at 3.21 and 3 at 3.26 Å). Al1 has 6 Al at 2.68 Å and 6 Zr at 3.10 Å [icosahedron]. Al2 has 6 Al (2 at 2.57, 2 at 2.68 and 2 at 2.71 Å) and 6 Zr (4 at 3.09 and 2 at 3.13 Å) [icosahedron].", "Formation energy: −0.635 eV per atom, from ω-Zr (space group P6/mmm; r²SCANh puts this form 13 meV per atom lower than hcp Zr) and fcc Al (space group Fm-3m).", "Magnetism: no moments. No lower state with moments came from a search in r²SCAN.", "r²SCAN had relaxed the crystal to 17.58 Å³ per atom.", "Band gap (r²SCANh): none, so it is a metal."]}, "run_times": {"this_calculation": ["r²SCAN single point, 7 runs (12 atoms): from 5 s (196 k-points, light settings) to 13 s (600 k-points) on 4 vCPUs, summing to 52 s.", "r²SCAN relaxation (12 atoms, 245 k-points, 5 steps): 5 s on 16 vCPUs (AMD EPYC).", "r²SCANh relaxation (12 atoms, 75 k-points, 5 steps): 2.8 min on 16 vCPUs (Intel Xeon).", "Together these used 50 vCPU-minutes."]}}